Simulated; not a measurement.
{"formula": "NbRe", "space_group": "Pm-3m", "property": "optical response and colour of a metal", "method": {"name": "r²SCAN", "program": "dft", "known_error": "In our tests on 21 metals, its reflectance near 633 nm missed the measured one by 4 percentage points in the median, but by 19 to 28 in copper, TiN and AuAl₂, and in an earlier test by 38 in VN."}, "notes": ["The spectrum is that of independent particles, without local fields or spin–orbit coupling. The free electrons' damping isn't calculated, but taken as 0.1 eV. The transitions between bands are smeared by 0.1 eV, and their lifetimes, which would smooth peaks and dips, are left out.", "A reflectance is a flat surface's at normal incidence, and the colour is that of its mirror reflection in daylight. They and ε are means over polarisations. The film is free-standing and has that mean ε, and the sunlight is AM1.5G. The sphere is far smaller than the wavelength, and a value for a range is a mean over photon energy. The dip is the lowest clear local minimum from 390 to 750 nm, and its place is only rough.", "The lowest plasmon is taken as the first energy at which ε₁ rises through zero with an ε₂ under 2, or under 5 if that zero is sharp. The strongest peak of energy loss can lie far higher. Over 8 eV ε₁ often grazes zero, so the plasmon can be many eV wide, and another zero could have counted. Its energy hasn't been tested against measurement."], "values": {"unscreened_plasma_energy_of_free_electrons_eV": 5.41, "lowest_plasmon_eV": 14.9, "interband_onset_eV": null, "reflectance_percent": {"450 nm": 53, "550 nm": 57, "633 nm": 61, "650 nm": 63}, "permittivity_at_633_nm": {"ε1": -2.5, "ε2": 30}, "dip_in_reflectance": {"wavelength_nm": 480, "reflectance_percent": 51}, "interband_ε2": {"0.5 eV": 17, "0.75 eV": 17, "1 eV": 21, "1.25 eV": 52, "1.5 eV": 67, "2 eV": 28, "3 eV": 25, "5 eV": 23}, "plasmonic_quality_−ε1/ε2_at_633_nm": 0.08, "colour_CIELAB": {"L*": 80, "a*": 3, "b*": 4, "C*": 5}, "sunlight_absorbed_by_an_opaque_piece_percent": 39, "daylight_through_a_10_nm_film_percent": 17, "absorption_of_a_small_sphere_in_water_um2_per_um3": {"400 to 700 nm": 9.4, "700 to 1350 nm": 2.2}, "mean_interband_ε2_from_800_to_2500_nm": 36}, "structure": {"cell": {"a": 3.191}, "sites": [["Nb", "1a", 0, 0, 0], ["Re", "1b", 0.5, 0.5, 0.5]], "relaxed_in": "r²SCAN", "starting_structure": "a calculated one from the Open Quantum Materials Database"}, "ground_state": {"method": "r²SCAN", "program": "dft", "energy_above_hull_meV_per_atom": 0, "magnetic_order": "none"}, "notes_on_the_results": {"notes": ["The mean ε₁ first rises through zero at 0.76 eV, but with an ε₂ of 24 that is too damped to count as a plasmon. The lowest zero that is sharp, or has little loss, is the plasmon at 14.90 eV.", "Up to 8 eV, the mean ε₂ of the transitions between bands has local peaks of 86 at 1.4 eV and 27 at 3.2 eV. It is already over 1 at 0.3 eV, the lowest energy that is looked at, so no onset is given. A clear window, in which it stays under 1 just above the plasmon, is looked for only where the plasmon lies under 5 eV.", "The absorption of a small sphere of it in water has no strong, clear peak between 0.5 and 5 eV, but rises to 24 μm² per μm³ by 5 eV. The sphere's plasmon needs ε₁ near −3.5 and a small ε₂."]}, "run_times": {"this_property": ["r²SCAN single point with independent-particle optics (2 atoms, 2,048 k-points, 36 bands, k·p interpolation between the k-points): 17 s on 4 vCPUs (Intel Xeon)."]}}